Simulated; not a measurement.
{"formula": "MnIr4Al5", "space_group": "P4/mmm", "property": "magnetic moments under pressure", "method": {"name": "r²SCAN, from cells of slightly less and more volume with the shape and atoms relaxed, at 0 K", "program": "dft", "known_error": "In our tests of r²SCAN on three strongly magnetic metals, the net moment's fall with pressure was within 12% of the measured one in two of them, but three times too small in YFe₂, and in 29 crystals whose d ln m/d ln V was 1 or more, another meta-GGA found no magnetic order in half, and typically differed by a factor of two in the rest."}, "notes": ["The values leave out spin–orbit coupling.", "The remaining notes are on the crystal's structure and ground state.", "r²SCAN can give a metal moments that are too large, or that the real one lacks, and can choose the wrong order."], "values": {"log_moment_slope_with_log_volume": 1.61, "hydrostatic_bulk_modulus_GPa": 194}, "structure": {"cell": {"a": 2.949, "c": 15.527}, "sites": [["Mn", "1a", 0, 0, 0], ["Ir", "2g", 0, 0, 0.2054], ["Ir", "2g", 0, 0, 0.4023], ["Al", "1d", 0.5, 0.5, 0.5], ["Al", "2h", 0.5, 0.5, 0.1047], ["Al", "2h", 0.5, 0.5, 0.3026]], "relaxed_in": "r²SCAN", "starting_structure": "a calculated one from the Alexandria database"}, "ground_state": {"method": "r²SCAN", "program": "dft", "energy_above_hull_meV_per_atom": 35, "magnetic_order": "antiferromagnetic"}, "notes_on_the_results": {"notes": ["With 2% less and more volume (steps of 0.02 in ln V), and the shape and atoms relaxed, in the same magnetic order, the pressure changes by +4.08 and −3.68 GPa, which is a bulk modulus of 194 GPa. Each 1% of volume changes a by 0.25% and c by 0.50%.", "The integral of the spin density's size, which is 0.36 μB per atom, changes by −3.27% when squeezed and by +3.16% when stretched, so d ln m/d ln V is 1.61."]}, "run_times": {"this_property": ["r²SCAN relaxation in a fixed cell, 5 runs (20 atoms, 324 k-points, spin-polarised): from 22 s (3 steps) to 30 s (4 steps) on 16 vCPUs (AMD EPYC), summing to 2.2 min."]}}